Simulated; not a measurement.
{"material": "GaN with In on 33.3% of the cation sites, as a (0001) film at 0% biaxial strain", "series": ["GaN with 16 X on cation sites, in a cell of 48 formula units, as a film at 0% strain: the element X changes", "GaN with n In on cation sites, in a cell of 48 formula units, as a film at 0% strain: the number n changes", "GaN with 16 In on cation sites, in a cell of 48 formula units, as a film: the strain changes"], "method": "Plane-wave PAW DFT in our DFT code, with static nuclei, in a neutral periodic cell of 48 formula units, Ga32In16N48. Structures were searched with the learned potential PET-MAD, which also proposed the steps, and relaxed on r²SCAN+rVV10's forces at the k-point (¼, ¼, ¼). Values in r²SCAN, PBEsol and LDA are each relaxed again in that functional, on its own lattice, and HSE06's are single points on the r²SCAN+rVV10 structures. Energies, gaps and charges are taken on four k-points that include Γ, after a search for lower electronic states, which also tries spin in the main method, and in the others if the gap is narrow. A gap is between the last filled and the first empty level there, a defect's included. The smooth cutoff is centred at 570 eV, or 510 eV in HSE06. The film is a bulk cell with no surfaces, whose plane is held at this strain from the same composition's stress-free wurtzite phase (positive is tensile). Its height is free. The cations are in one fixed quasi-random arrangement. Coordinations are Hoppe's effective ones, with their weighted bond lengths. The layered structure is the wurtzite's own cell, relaxed with each column's mean buckling held at zero, so it needn't be a minimum. Two cells' levels are lined up by the mean electrostatic potential at their N atoms. There is no vibrational, surface or interface energy.", "known_errors": ["The checks against measurements give mean differences, for r²SCAN+rVV10 unless another method is named. Our marks were set beforehand. A value's is in brackets, and changes between compositions or stresses have to be within 50% of their size, with 80% going the right way.", "The lattice constant a, against AlScN and GaScN films: 0.8% off on 13 values (mark 1%); the changes are 31% off; 9 of 9 go the right way. This met our marks.", "The ratio c/a, against AlScN, AlBN, GaScN and ZnMgO films: 0.9% off on 20 values (mark 1.5%); the changes are 33% off; 12 of 12 go the right way. This met our marks.", "The HSE06 gap, against AlScN, AlBN, AlYN and ZnMgO films: 12% off on 13 values (mark 10%); the changes are 39% off; 7 of 8 go the right way. This missed our marks.", "The dopant's share past which rock salt is lower than wurtzite, against where it first appears in films: 33% off on 4 values (mark 25%). This missed our marks. It's 49% against 35 to 40% in AlScN, 37% against 58% in ZnMgO, and 19% against 30% in AlCrN.", "Other dopants weren't checked, nor the effects of vacancies or strain.", "VASP's r²SCAN+rVV10 differs by 1% on 7 energies (of 339 meV per formula unit on average).", "In undoped crystals, on 33 energies (of 350 meV per formula unit on average), the differences from the RPA are 3% for r²SCAN+rVV10, 5% for r²SCAN, 9% for PBEsol, 6% for LDA and 4% for HSE06.", "A doped cell's stress-free phases are searched twice, the second time harder. So a lower form may remain.", "Another quasi-random arrangement of the dopants changed 36 energies between phases by 5% on average, and 27 meV per formula unit at most."], "energy_over_the_wurtzite_phase_meV_per_formula_unit": {"layered hexagonal (held flat)": {"r²SCAN+rVV10": 519.8, "r²SCAN": 509.2, "PBEsol": 497.8, "LDA": 524.3, "HSE06": 520.0, "methods_agree_on_the_sign": "yes"}}, "lowest_of_these": {"r²SCAN+rVV10": "wurtzite", "r²SCAN": "wurtzite", "PBEsol": "wurtzite", "LDA": "wurtzite", "HSE06": "wurtzite"}, "changes": {"from": "GaN with In on 33.3% of the cation sites, stress-free", "the layered hexagonal (held flat) phase's energy over the wurtzite phase's, in meV per formula unit": {"r²SCAN+rVV10": 100.1, "r²SCAN": 83.8, "PBEsol": 92.3, "LDA": 101.9, "HSE06": 91.2, "methods_agree_on_the_sign": "yes"}, "the wurtzite phase's gap, in eV": {"r²SCAN+rVV10": 0.0, "r²SCAN": 0.0, "PBEsol": 0.0, "LDA": 0.0, "HSE06": 0.0, "methods_agree_on_the_sign": "too close to tell"}, "the wurtzite phase's last filled and first empty levels, in eV": {"HSE06": [0.0, 0.0]}}, "phases": {"wurtzite": {"search": "PET-MAD relaxed 17 starts, of which 17 kept this phase, and r²SCAN+rVV10 refined 1.", "r²SCAN+rVV10": {"a_A": 3.295, "c_A": 5.349, "c_over_a": 1.623, "mean_u": 0.3776, "least_and_most_buckling_of_a_column_A": [0.52, 0.75], "volume_per_cation_site_A3": 25.15, "by_element": {"Ga": {"coordination": 4.0, "bond_A": 1.96, "bader_charge_e": 1.66}, "In": {"coordination": 4.0, "bond_A": 2.13, "bader_charge_e": 1.56}, "N": {"coordination": 3.8, "bond_A": 2.0, "bader_charge_e": -1.62}}, "mean_stress_in_the_plane_GPa": 0.0}, "r²SCAN": {"a_A": 3.304, "c_A": 5.361}, "PBEsol": {"a_A": 3.299, "c_A": 5.359}, "LDA": {"a_A": 3.268, "c_A": 5.313}, "gap_eV": {"r²SCAN+rVV10": 1.3, "r²SCAN": 1.3, "PBEsol": 0.91, "LDA": 1.08, "HSE06": 2.11}}, "layered hexagonal (held flat)": {"r²SCAN+rVV10": {"a_A": 3.295, "c_A": 5.268, "c_over_a": 1.599, "mean_u": 0.5, "least_and_most_buckling_of_a_column_A": [0.0, 0.0], "volume_per_cation_site_A3": 24.77, "by_element": {"Ga": {"coordination": 3.2, "bond_A": 1.861, "bader_charge_e": 1.67}, "In": {"coordination": 3.5, "bond_A": 2.075, "bader_charge_e": 1.63}, "N": {"coordination": 3.0, "bond_A": 1.903, "bader_charge_e": -1.65}}, "mean_stress_in_the_plane_GPa": -15.8}, "r²SCAN": {"a_A": 3.304, "c_A": 5.341}, "PBEsol": {"a_A": 3.299, "c_A": 5.301}, "LDA": {"a_A": 3.268, "c_A": 5.24}, "gap_eV": {"r²SCAN+rVV10": 1.6, "r²SCAN": 1.55, "PBEsol": 1.16, "LDA": 1.39, "HSE06": 2.41}, "last_filled_and_first_empty_levels'_shifts_from_the_wurtzite_phase_eV": {"HSE06": [-0.12, 0.17]}}}, "r²SCAN+rVV10_structure_of_the_wurtzite_phase": {"cell_A": [[9.886, 0.0, 0.0], [0.0, 11.415, 0.0], [0.0, 0.0, 10.698]], "fractional_positions": {"Ga": "0.9978 0.0084 0.9976; 0.1640 0.2465 0.9994; 0.9974 0.1614 0.2478; 0.9943 0.0064 0.5001; 0.1570 0.2510 0.5005; 0.9952 0.1681 0.7493; 0.1603 0.4135 0.7508; 0.9957 0.6720 0.2585; 0.1590 0.9238 0.2519; 0.9926 0.4974 0.5079; 0.9941 0.6670 0.7447; 0.1579 0.9200 0.7505; 0.3316 0.1671 0.2556; 0.5050 0.4114 0.2510; 0.5084 0.2495 0.4932; 0.3362 0.4962 0.0016; 0.5034 0.7461 0.9959; 0.5054 0.9198 0.2548; 0.5108 0.7518 0.5047; 0.5058 0.9136 0.7462; 0.8324 0.2472 0.9943; 0.6704 0.1626 0.2563; 0.6727 0.9989 0.5003; 0.8333 0.2482 0.5029; 0.6729 0.1634 0.7425; 0.8327 0.4144 0.7473; 0.6638 0.4999 0.9963; 0.8370 0.9209 0.2565; 0.6731 0.5007 0.5041; 0.8317 0.7514 0.5039; 0.6729 0.6687 0.7474; 0.8373 0.9197 0.7437", "In": "0.1638 0.4117 0.2492; 0.9972 0.4941 0.9932; 0.1605 0.7532 0.0021; 0.1604 0.7541 0.4987; 0.3339 0.9964 0.0051; 0.5035 0.2523 0.0068; 0.3361 0.0016 0.4951; 0.3307 0.1652 0.7445; 0.5059 0.4147 0.7481; 0.3374 0.6707 0.2455; 0.3352 0.4953 0.4975; 0.3332 0.6700 0.7532; 0.6692 0.9994 0.0000; 0.8312 0.4117 0.2529; 0.8322 0.7539 0.9979; 0.6674 0.6684 0.2527", "N": "0.9969 0.0013 0.1845; 0.1639 0.2343 0.1839; 0.9951 0.1682 0.4346; 0.1493 0.4129 0.4473; 0.9988 0.0059 0.6843; 0.1506 0.2534 0.6836; 0.9987 0.1712 0.9351; 0.1786 0.4076 0.9367; 0.9972 0.5154 0.1908; 0.1537 0.7597 0.2034; 0.9844 0.6582 0.4413; 0.1502 0.9292 0.4318; 0.9974 0.4997 0.6931; 0.1518 0.7576 0.6979; 0.9971 0.6637 0.9224; 0.1524 0.9270 0.9321; 0.3347 0.0000 0.2086; 0.5027 0.2441 0.2068; 0.3311 0.1842 0.4393; 0.5186 0.4127 0.4353; 0.3328 0.9832 0.6951; 0.5141 0.2408 0.6752; 0.3251 0.1712 0.9426; 0.5000 0.4265 0.9444; 0.3456 0.4908 0.1860; 0.5050 0.7675 0.1764; 0.3482 0.6756 0.4459; 0.5167 0.9115 0.4371; 0.3201 0.4925 0.6945; 0.5146 0.7529 0.6861; 0.3404 0.6606 0.9543; 0.5016 0.9032 0.9275; 0.6698 0.0005 0.2012; 0.8327 0.2360 0.1807; 0.6720 0.1633 0.4398; 0.8320 0.4127 0.4529; 0.6697 0.9988 0.6858; 0.8339 0.2496 0.6867; 0.6750 0.1708 0.9246; 0.8176 0.4080 0.9319; 0.6570 0.4948 0.1787; 0.8436 0.7610 0.1975; 0.6701 0.6651 0.4519; 0.8357 0.9167 0.4418; 0.6807 0.5075 0.6855; 0.8341 0.7543 0.6881; 0.6591 0.6602 0.9319; 0.8468 0.9259 0.9249"}}, "run_times": ["one phase's search with PET-MAD, and its r²SCAN+rVV10 relaxations in our DFT code (96 atoms): 181 s on 4 vCPUs (AMD EPYC).", "one phase's search with PET-MAD, and its r²SCAN+rVV10 relaxations in our DFT code (96 atoms): 119 s on 8 vCPUs (AMD EPYC).", "one phase's r²SCAN+rVV10 relaxations in our DFT code as a clamped film, with starts and steps from PET-MAD (96 atoms): 387 s on 8 vCPUs (Intel Xeon).", "one route's r²SCAN+rVV10 relaxations and elastic bands in our DFT code, with starts and steps from PET-MAD (96 atoms): 778 s on 8 vCPUs (AMD EPYC).", "r²SCAN+rVV10 single points in our DFT code, with a search for lower electronic states and Bader charges (96 atoms): 1,151 s on 8 vCPUs (Intel Xeon).", "the phases, bands and saddle relaxed again in r²SCAN, in our DFT code, with steps from PET-MAD (96 atoms): 585 s on 8 vCPUs (Intel Xeon).", "r²SCAN single points in our DFT code, with a search for lower electronic states (96 atoms): 148 s on 8 vCPUs (Intel Xeon).", "the phases, bands and saddle relaxed again in PBEsol, in our DFT code, with steps from PET-MAD (96 atoms): 458 s on 8 vCPUs (Intel Xeon).", "PBEsol single points in our DFT code, with a search for lower electronic states (96 atoms): 81 s on 8 vCPUs (Intel Xeon).", "the phases, bands and saddle relaxed again in LDA, in our DFT code, with steps from PET-MAD (96 atoms): 393 s on 8 vCPUs (AMD EPYC).", "LDA single points in our DFT code, with a search for lower electronic states (96 atoms): 112 s on 8 vCPUs (Intel Xeon).", "HSE06 single points in our DFT code, with a search for lower electronic states (96 atoms): 66 s on one H100."]}